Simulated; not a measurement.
{"formula": "Cu3Co9O16", "space_group": "Cm", "property": "relaxed structure and formation energy", "method": {"name": "r²SCAN+U (U = 3 eV on Cu and 2.3 eV on Co)", "program": "dft", "known_error": "On oxides, oxysalts and halides of mono- and divalent Cu in our tests, each left out of the fit of its elements' energies, it missed measured formation enthalpies by 0.02 eV per atom on average. Its competing phases and elements may have used any of our builds. Put on one zero, their energies agreed within 0.13 meV per atom in nine of ten, but about one magnetic run in fifty ended in another state."}, "notes": ["A learned potential took the relaxation's first steps, and DFT finished it. No distortion of lower symmetry was looked for, except any that an order of spins or orbitals brings, so the crystal may be unstable against one.", "The hull is built from a list of measured and predicted phases of these elements, in the same method. Most of those were relaxed by a learned potential and then loosely by DFT, which in a few left the potential's cell as it was.", "The energies of the metals with a U, and of O₂, F₂ and Cl₂, each have a shift that is fitted to measured formation enthalpies.", "A label such as Cu1 counts that element's sites, in the structure's order.", "The formation energy is relative to Cu's fitted energy, Co's fitted energy and O₂'s fitted energy.", "Its gap is called direct or indirect in the zone of the magnetic cell, which is twice as large as the crystal's primitive cell and folds its bands.", "In our tests on ten oxides and oxychlorides of divalent Cu, the gap in r²SCAN with a U missed measured ones by 0.4 eV on average, and was from 1.0 too narrow to 0.4 too wide.", "r²SCAN+U can choose the wrong magnetic order, or give one to a crystal that really has none.", "Where Cu is beyond divalent, the gap and the moments can be false: r²SCAN with a U gave both to LaCuO₃, whose films are paramagnetic metals (Wang et al., arXiv:2504.07369, 2025).", "With a U, an order of the d orbitals can distort a crystal far more than it really does."], "caution": "Some of these results are doubtful; see the notes after them.", "values": {"formation_energy_eV_per_atom": -1.138, "energy_above_hull_meV_per_atom": 18, "band_gap_eV": 1.02, "gap_is_direct": false, "least_direct_gap_eV": 1.04, "density_g_per_cm3": 6.14, "volume_Å3_per_atom": 9.44, "magnetic_order": "antiferromagnetic", "kind_of_order_is_decided_in_this_method": true, "net_moment_μB_per_formula_unit": 0.0, "dimensions_of_bonding": 3, "is_polar": true, "nearest_neighbours_Å": {"Co–O": 1.89, "Cu–O": 1.89}, "neighbours": {"Cu1 and Cu2": "4 O at 1.89 to 1.98 Å [CuO₄ tetrahedron, angles 104 to 124°]", "Cu3": "6 O (1 at 1.95, 2 at 1.98 and 3 at 1.99 Å) [CuO₆ octahedron, angles 80 to 100°]", "Co1, Co3, Co5, Co6 and Co7": "6 O at 1.89 to 1.94 Å [CoO₆ octahedron, angles 80 to 99°]", "Co2 and Co4": "4 O at 1.94 to 1.96 Å [CoO₄ tetrahedron, angles 104 to 118°]", "O1, O3, O7, O8, O9 and O10": "3 Co at 1.90 to 1.94 Å and 1 Cu at 1.92 to 1.99 Å", "O2 and O12": "2 Cu at 1.89 to 1.99 Å and 2 Co at 1.91 to 1.92 Å", "O4, O5, O6 and O11": "4 Co at 1.89 to 1.96 Å"}, "shortest_distances_of_other_pairs_Å": {"Co–Co": 2.82, "Cu–Co": 2.86, "Cu–Cu": 3.18}, "lowest_mixture_of_other_formulas": [{"formula": "Co3O4", "space_group": "Fd-3m", "share_of_atoms": 0.75, "formation_energy_eV_per_atom": -1.309, "structure_is_from": "the Materials Project"}, {"formula": "CuO", "space_group": "C2/c", "share_of_atoms": 0.214, "formation_energy_eV_per_atom": -0.813, "structure_is_from": "the Materials Project"}, {"formula": "O2", "share_of_atoms": 0.036}], "energy_above_that_mixture_meV_per_atom": 18}, "structure": {"cell": {"a": 9.747, "b": 5.793, "c": 9.777, "beta": 106.72}, "sites": [["Cu", "2a", 0, 0, 0], ["Cu", "2a", 0.1221, 0, 0.3762], ["Cu", "2a", 0.3053, 0, 0.9424], ["Co", "2a", 0.0538, 0, 0.6898], ["Co", "2a", 0.4935, 0, 0.5048], ["Co", "2a", 0.5566, 0, 0.194], ["Co", "2a", 0.6169, 0, 0.8811], ["Co", "2a", 0.8066, 0, 0.4425], ["Co", "4b", 0.3041, 0.2501, 0.69], ["Co", "4b", 0.3071, 0.2509, 0.1944], ["O", "2a", 0.1944, 0, 0.5852], ["O", "2a", 0.2, 0, 0.0891], ["O", "2a", 0.4104, 0, 0.7997], ["O", "2a", 0.4192, 0, 0.2977], ["O", "2a", 0.6938, 0, 0.0893], ["O", "2a", 0.7013, 0, 0.5779], ["O", "2a", 0.9112, 0, 0.303], ["O", "2a", 0.9131, 0, 0.7958], ["O", "4b", 0.1795, 0.2217, 0.8069], ["O", "4b", 0.1845, 0.287, 0.3163], ["O", "4b", 0.4261, 0.283, 0.5709], ["O", "4b", 0.4315, 0.22, 0.0753]], "relaxed_in": "r²SCAN+U (U = 3 eV on Cu and 2.3 eV on Co)", "before_relaxation": {"source": "a calculated one from the Alexandria database", "space_group": "R3m", "cell": {"a": 5.747, "c": 28.45}, "sites": [["Cu", "3a", 0, 0, 0], ["Cu", "3a", 0, 0, 0.1247], ["Cu", "3a", 0, 0, 0.3125], ["Co", "3a", 0, 0, 0.4995], ["Co", "3a", 0, 0, 0.625], ["Co", "3a", 0, 0, 0.8121], ["Co", "9b", 0.1661, 0.8339, 0.8948], ["Co", "9b", 0.167, 0.833, 0.3963], ["O", "3a", 0, 0, 0.1938], ["O", "3a", 0, 0, 0.4308], ["O", "3a", 0, 0, 0.6943], ["O", "3a", 0, 0, 0.9298], ["O", "9b", 0.1474, 0.8526, 0.7683], ["O", "9b", 0.152, 0.848, 0.2664], ["O", "9b", 0.1822, 0.8178, 0.0246], ["O", "9b", 0.1852, 0.8148, 0.5225]]}}, "notes_on_the_results": {"notes": ["The crystal's relaxation began in space group R3m with 28 atoms in the primitive cell, and didn't keep that symmetry.", "Through its 4 O, Cu1 shares corners with 3 Cu (Cu–O–Cu 110 to 120°) and 9 Co. Through its 4 O, Cu2 shares corners with 12 Co. Through its 6 O, Cu3 shares edges with 6 Co, and corners with 3 Cu (Cu–O–Cu 110 to 120°) and 3 Co. Through its 4 to 6 O, each Co shares edges with 0 to 1 Cu and 0 to 6 Co, and corners with 0 to 4 Cu and 2 to 12 Co (Co–O–Co 116 to 125°).", "Another structure of this formula, one from the Materials Project in space group C222, lies 12 meV per atom below the crystal. That structure has a formation energy of −1.149 eV per atom and 9.3 Å³ per atom, and is listed with 28 atoms in its primitive cell. On its own mesh of k-points, that structure's gap is 0.9 eV in r²SCAN+U (a full calculation may find another magnetic order, and a gap that differs by about 1 eV).", "Occupations of the d shells' natural orbitals, out of 1 for each spin, with U = 2.3 eV on Co and 3 eV on Cu: Cu1, majority 0.99 × 5 and minority 0.99 × 3, 0.98, 0.35; Cu2, majority 0.99 × 5 and minority 0.99 × 4, 0.34; Cu3, majority 1.00 × 3, 0.99 × 2 and minority 1.00 × 3, 0.57, 0.56; Co2, majority 0.99 × 5 and minority 0.98 × 2, 0.12, 0.10 × 2. Other sites are left out.", "The electrons with a U may settle in several states, and this is the lowest that a search found in this cell. The orbitals with a U have less symmetry than the starting structure, and the atoms were free to follow."]}, "run_times": {"relaxation_and_ground_state": ["The learned potential PET-OMat, first guess at the structure, which DFT may not use (28 atoms): 7 s on 4 vCPUs (AMD EPYC).", "r²SCAN+U single point (28 atoms, 32 k-points, spin-polarised): 6.0 min on 4 vCPUs (AMD EPYC).", "r²SCAN+U single point, 3 runs (28 atoms, 32 k-points, spin-polarised): 3.0 to 8.3 min each on 16 vCPUs, summing to 19 min.", "r²SCAN+U search for the lowest filling of the orbitals, 2 runs (spin-polarised, light settings): 4.1 min (56 atoms, 8 k-points) and 8.2 min (28 atoms, 16 k-points) on 16 vCPUs.", "r²SCAN+U search for the lowest filling of the orbitals, 2 runs (28 atoms, spin-polarised, light settings): 52 min (15 k-points) and 80 min (12 k-points) on 4 vCPUs (Intel Xeon).", "r²SCAN+U single point, 4 runs (28 atoms, 32 k-points, spin-polarised): 1.9 to 8.7 min each on 4 vCPUs (Intel Xeon), summing to 22 min.", "r²SCAN+U single point, 75 runs: from 24 s (28 atoms, 72 k-points, spin-polarised, light settings) to 11 min (56 atoms, 54 k-points, spin-polarised, light settings) on 16 vCPUs, summing to 3.8 h.", "r²SCAN+U single point, with its SCF unconverged, 2 runs (28 atoms, 32 k-points, spin-polarised): 9.7 to 11 min each on 4 vCPUs (Intel Xeon).", "r²SCAN+U relaxation, 6 runs (spin-polarised): from 1.8 min (56 atoms, 16 k-points, 7 steps) to 40 min (28 atoms, 196 k-points, 31 steps) on 16 vCPUs (Intel Xeon), summing to 63 min.", "r²SCAN+U single point with band energies, 2 runs (56 atoms, 96 k-points, spin-polarised): 13 min (bands at 59 k-points) and 16 min (bands at 82 k-points) on 16 vCPUs (Intel Xeon).", "Together these used 106 vCPU-hours."]}}